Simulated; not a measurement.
{"formula": "Sr2Si", "space_group": "Pnma", "property": "point defect", "of": {"defect": "P on Si's site"}, "method": {"name": "r²SCAN supercell at one k-point, searched from several starting structures in PBEsol, corrected for its size, and set against HSE06's band edges", "program": "VASP 6.6.1, with our DFT code for the band edges and the permittivity, and pydefect 0.10.1 for the correction", "known_error": "Twenty donors' levels were 0.15 eV from measured ones on average, but the seven deeper than 0.1 eV were 0.4 off and the worst 1.4; formation energies were 0.5 eV off for Schottky and Frenkel pairs, nearly all in halides, and a like calculation of neutral oxygen vacancies was 0.8 eV off."}, "notes": ["Charges from +1 to −1 were calculated, in a supercell of 48 atoms whose images lie 12.6 Å apart. There, at one mean-value k-point, away from Γ, VASP relaxed ten defect structures with PBEsol, and then, with r²SCAN, the best at each charge that the defect held. A relaxation stops, often at its first step in the second functional, once it is predicted to gain under 4 meV more in the first or 8 meV in the second, and that gain is counted. One that runs out of steps may have up to 50 meV left. The size correction (after Kumagai and Oba) uses a static permittivity of 22 to 26 by axis.", "Aligned by the mean electrostatic potential, HSE06's valence-band top lies 0.21 eV below r²SCAN's, and its conduction-band bottom 0.01 eV below r²SCAN's, whose gap is 0.62 eV with the supercell's settings. Unless it is said below, a deep level stays put while those edges move, so its depth changes by that edge's shift.", "Only the nearest neighbours are listed, so longer bonds may be left out."], "caution": "Some of these results are doubtful; see the notes after them.", "values": {"host_band_gap_eV": 0.82, "stable_charges": [1, 0], "further_charges_may_be_stable": true, "transition_levels": [{"charges": "+1/0", "above_valence_band_eV": 0.81, "below_conduction_band_eV": 0.01, "kind": "shallow donor"}], "formation_energy_with_fermi_level_at_valence_band_top_eV": {"+1": -0.48, "0": 0.33}, "formation_energy_with_fermi_level_in_mid_gap_eV": -0.07, "growth_for_these_energies": {"favours_the_defect": "most", "chemical_potentials_from_elements_at_0_K_eV": {"P": -3.19, "Si": -1.39}, "in_equilibrium_with": ["elemental Sr", "solid Sr₅P₃ (structure by analogy)"]}}, "structure": {"cell": {"a": 8.132, "b": 5.142, "c": 9.58}, "sites": [["Sr", "4c", 0.0187, 0.25, 0.1739], ["Sr", "4c", 0.1506, 0.25, 0.5785], ["Si", "4c", 0.2532, 0.25, 0.8985]], "relaxed_in": "r²SCAN", "starting_structure": "a measured one from the Crystallography Open Database"}, "ground_state": {"method": "r²SCAN", "program": "our DFT code", "energy_above_hull_meV_per_atom": 0, "magnetic_order": "none"}, "notes_on_the_results": {"notes": ["The level (+1/0) is shallow: no deeper state of its electron was found by a search that began in PBEsol, and a hydrogen-like model with a calculated band mass of 0.28 free-electron masses binds it by under 0.01 eV.", "At a charge of +1, it has 9 Sr at 3.13 to 4.00 Å, where Si had 9 Sr at 3.18 to 3.83 Å.", "At a charge of −1 the extra electrons spread widely from each of the search's usual starting structures that settled in PBEsol, whose conduction band lies too low. So four distorted starting structures were relaxed again at a k-point where that band lies 0.17 eV higher. None gave a settled structure with those electrons localised in the gap. A DX centre isn't ruled out.", "With the Fermi level less than 0.48 eV above the valence-band top its energy is below zero, so it would form until it had pushed the Fermi level back.", "The remaining notes are on the crystal's structure and ground state.", "At its size, the gap in r²SCAN is typically 20 to 40% too narrow, by our tests, and can be under half the real one."]}, "run_times": {"this_property": ["Our DFT code, r²SCAN single point (12 atoms, 24 k-points): 4 s on 4 vCPUs (Intel Xeon 6975P-C).", "Our DFT code, HSE06 single point with band energies (12 atoms, 54 k-points, bands at 3 k-points): 86 s on 32 vCPUs (AMD EPYC).", "Our DFT code, r²SCAN single point with band energies (12 atoms, 54 k-points, bands at 4 k-points): 6 s on 4 vCPUs (AMD EPYC 9R45).", "Our DFT code, r²SCAN DFPT Γ-point phonons, permittivity and Born charges with their ground state (12 atoms, 108 k-points, further k-points of its own for the field's response): 5.6 min on 4 vCPUs (Intel Xeon 6975P-C).", "pydefect, finite-size charge corrections, 9 runs: 2 to 3 s each on 4 vCPUs (AMD EPYC), summing to 22 s.", "Its runs, timed or not, include those on the perfect crystal, and any on an element, but not those behind its hull of competing phases."]}}